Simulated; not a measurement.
{"formula": "SrHfZrIr2", "space_group": "I-4m2", "property": "orbital make-up of the electronic states", "method": {"name": "r²SCAN, with Löwdin's projections of the states", "program": "our DFT code", "known_error": "In our tests on 61 crystals, our DFT code and VASP agreed within 0.05 eV on a centre and 1 point on a share nine times in ten, but another choice of orbitals often changes a share by 10 to 60% of itself, and typically moves a centre by 0.1 eV, or by 0.3 for an early metal's d and 0.7 for a metal's p."}, "notes": ["Our DFT code projects the states on free atoms' orbitals, made orthogonal by Löwdin's method, and our own script averages over energy, so counts and shares are approximate.", "A shell's centre is the mean energy of the middle 80% of its filled states, over all its element's atoms, and its marks are the means around their 10% and 90% points. Its count includes its share of the bonds, so a formally empty shell has one too.", "Energies are from the Fermi level, and states are counted down to −12 eV, or −17 for Hf 5d and Zr 4d. A shell may have gaps between its marks, so its centre is a mean and needn't be a level. Weight in a distant band can pull a mark far out, and the centre too.", "Densities of states are of both spins, and are converged to about 5%, except beside narrow peaks and in dips. Those at the Fermi level are averaged over about 0.1 eV, so beside a steep edge they take in its tail.", "The rest of the states lies in shells that aren't named, such as most elements' outer s, or in no orbital, as between the atoms. Most metals' empty p shells aren't projected on, so their neighbours' counts and shares take in part of that weight.", "The empty d shell of Sr is projected on for the shares, and not for the counts.", "The d shell of Sr is wide enough to take in part of the neighbours' states, so its weight at the Fermi level can be too high.", "These states are calculated without spin–orbit coupling, which would split Hf 5d and Ir 5d."], "structure": {"cell": {"a": 4.52, "c": 11.202}, "sites": [["Sr", "2a", 0, 0, 0], ["Hf", "2c", 0, 0.5, 0.25], ["Zr", "2d", 0, 0.5, 0.75], ["Ir", "4e", 0, 0, 0.3815]], "relaxed_in": "r²SCAN", "starting_structure": "a calculated one from the Alexandria database"}, "values": {"filled_shells": {"Hf 5d": {"electrons_per_atom": 3.0, "centre_eV": -2.48, "lower_mark_eV": -4.1, "upper_mark_eV": -0.4}, "Zr 4d": {"electrons_per_atom": 3.1, "centre_eV": -2.52, "lower_mark_eV": -4.1, "upper_mark_eV": -0.4}, "Ir 5d": {"electrons_per_atom": 8.1, "centre_eV": -3.03, "lower_mark_eV": -4.0, "upper_mark_eV": -1.8}}, "states_at_the_fermi_level_per_eV_per_atom": 0.72, "mean_states_per_eV_per_atom_in_ranges_from_the_fermi_level": {"−1.5 to 0 eV": 0.53, "−0.3 to 0 eV": 0.6, "0 to 0.3 eV": 0.76, "0 to 1.5 eV": 0.62}, "shares_at_the_fermi_level_percent": {"Zr 4d": 30, "Hf 5d": 27, "Sr 4d": 15, "Ir 5d": 12, "the rest": 16}, "states_at_the_fermi_level_per_eV_per_atom_of_its_element": {"Sr 4d": 0.53, "Hf 5d": 0.97, "Zr 4d": 1.1, "Ir 5d": 0.21}}, "ground_state": {"method": "r²SCAN", "program": "our DFT code", "energy_above_hull_meV_per_atom": 57, "magnetic_order": "none"}, "notes_on_the_results": {"notes": ["Within 1.5 eV of the Fermi level the density of states, per eV and atom and averaged over about 0.1 eV, is highest (0.88) at the upper end of that range. Within 1.5 eV of the Fermi level it is lowest (0.35) at −0.70 eV."]}, "run_times": {"this_property": ["Our DFT code, r²SCAN single point with density of states, 2 runs (5 atoms, 9×9×9 k-mesh, 16×16×16 k-mesh for the density of states): 57 to 64 s each on 4 vCPUs (AMD EPYC).", "Of these, the runs added for the analysis of the shells (methods run: r²SCAN) used 3.8 vCPU-minutes.", "Of these, the runs added for the analysis of the Fermi level (methods run: r²SCAN) used 4.3 vCPU-minutes.", "A calculation may also rest on runs that weren't added for it."]}}